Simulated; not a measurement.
{"formula": "Zr4MnZn3", "space_group": "P4/mmm", "property": "magnetocrystalline anisotropy and orbital moments", "method": {"name": "r²SCAN with spin–orbit coupling, in the projected form, by second variation, summed by tetrahedra", "program": "dft", "known_error": "On 20 ferromagnetic metals in our tests, given their measured structures and orders, it had the measured easy direction for 16 and the anisotropy constant within a factor of two for 10, but another order can reverse its sign. r²SCAN has no unique form for spins that can tilt. On 60 random magnets with small cells, in the DFT code but with smearing, older PAW data and coarser k-meshes, the spin–orbit part in its multicollinear form, which we trust less, differed from the projected form's by a median of 21%, and had the other sign for 6. In the projected form, second variation came within 10% of self-consistent runs for 56 of the 58 of those that had both."}, "notes": ["The anisotropy is for 0 K, and includes the dipolar energy. We haven't tested the orbital moments against measurements.", "An element's sites are numbered as they come in the structure.", "The remaining notes are on the crystal's structure and ground state.", "r²SCAN can give a metal moments that are too large, or that the real one lacks, and can choose the wrong order."], "caution": "The crystal's structure or ground state is in some doubt; see the notes after the results.", "structure": {"cell": {"a": 3.313, "c": 13.476}, "sites": [["Zr", "2g", 0, 0, 0.1258], ["Zr", "2g", 0, 0, 0.3759], ["Mn", "1c", 0.5, 0.5, 0], ["Zn", "1d", 0.5, 0.5, 0.5], ["Zn", "2h", 0.5, 0.5, 0.2524]], "relaxed_in": "r²SCAN", "starting_structure": "a calculated one from the Alexandria database"}, "values": {"anisotropy_constant_MJ_per_m3": -0.42, "anisotropy_energy_meV_per_magnetic_atom": -0.38, "easy_plane_at_right_angles_to": "c", "direction_is_clear_of_the_k_point_error": true, "spin_magnetisation_T": 0.14, "orbital_moments_μB": {"spins along c": {"Zr1": -0.018, "Mn": 0.0}, "spins along a": {"Zr1": -0.015, "Mn": 0.002}}}, "ground_state": {"method": "r²SCAN", "program": "dft", "energy_above_hull_meV_per_atom": 39, "magnetic_order": "ferromagnetic", "kind_of_order_is_decided_in_this_method": false}, "notes_on_the_results": {"notes": ["Spin–orbit coupling is added to the collinear state by second variation. In r²SCAN the spin moments within atomic spheres are Zr1 −0.46, Mn 3.41 μB. The magnetic atoms are taken to be those of Mn.", "The spins lie in the plane at right angles to c. Along c they cost 0.384 meV per magnetic atom more, so K = −0.42 MJ/m³, to within about 0.02 from the k-points and how they are summed.", "In meV per magnetic atom, the energy along a less that along c is made of −0.315 from spin–orbit coupling in second variation with smearing, −0.002 from removing the smearing and −0.067 from the dipolar fields between the atoms (without a sample's shape). Half the change in each element's spin–orbit energy is Zr −0.230, Mn −0.131, Zn +0.045. That splits what two elements cause together equally between them, and would add up to the first part if second order were exact.", "Orbital moments are means over a site's atoms, projected on orthogonalised (Löwdin) atomic orbitals, in second variation, and positive where parallel to the atom's spin.", "The anisotropy field 2|K|/M would be 7.6 T, but no field, magnetic hardness or energy product is given as a value where μ₀M is under 0.2 T.", "The dipolar part is summed over the spin density of the run without spin–orbit coupling. It leaves out each atom's field on itself, taking an atom to be all the points that lie nearest to it. With touching spheres as the atoms, it would be −0.065 meV per magnetic atom, in place of −0.067.", "In its projected form, r²SCAN sees the spin density only along the direction that is being tested, so a tilt of the spins away from that direction has no exchange field.", "The finest k-mesh has 2,904 points. The directions' energies are summed on it by tetrahedra, which have no smearing but converge more slowly with the k-mesh. The density, the spin and orbital moments and the elements' shares have a Gaussian smearing of 0.1 eV. The PAW data and the cutoff, of 528 eV, are the defaults of the DFT code.", "The remaining notes are on the crystal's structure and ground state.", "The magnetic order is undecided, since the lowest states are too close to rank with confidence."]}, "run_times": {"this_property": ["r²SCAN single point (8 atoms, 363 k-points, spin-polarised): 28 s on 4 vCPUs (Intel Xeon).", "NumPy and SciPy, dipolar sum over the spin density: 6 s on 4 vCPUs (Intel Xeon).", "r²SCAN single point with force-theorem magnetic anisotropy, continued from the converged state (8 atoms, 363 k-points, 2,904-point k-mesh for the non-self-consistent bands, spin-polarised): 3.8 min on 4 vCPUs (Intel Xeon).", "Together these used 17 vCPU-minutes."]}}